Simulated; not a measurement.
{"formula": "SrPtAl", "space_group": "P4/nmm", "property": "electric field gradients and quadrupole couplings", "method": {"name": "r²SCAN", "program": "dft", "known_error": "These runs use's own PAW data, which differ from the ground state's."}, "notes": ["The gradients are for atoms at rest. Vzz is the tensor's principal value of largest size. A coupling is the size of eQVzz/h, for the isotope's tabulated quadrupole moment Q (Stone, IAEA, INDC(NDS)-0833, 2021).", "Spin–orbit coupling is left out, which can move the gradients at and beside Pt. In our tests it moved some heavy elements' by next to nothing, and Bi's in Bi₂Se₃ by over half.", "We haven't compared a gradient at Pt with measurement, so the known error doesn't cover it."], "caution": "Some of these results are doubtful; see the notes after them.", "values": {"sites": {"Sr": {"Vzz_1e21_V_per_m2": 1.96, "asymmetry": 0.0, "isotope": "87Sr", "quadrupole_coupling_size_MHz": 14.5, "highest_NQR_line_MHz": 2.41}, "Pt": {"Vzz_1e21_V_per_m2": -1.93, "asymmetry": 0.0, "Vzz_axis": "along c"}, "Al": {"Vzz_1e21_V_per_m2": -0.45, "asymmetry": 0.0, "isotope": "27Al", "quadrupole_coupling_size_MHz": 1.59, "highest_NQR_line_MHz": 0.477}}}, "structure": {"origin_choice": 2, "cell": {"a": 4.314, "c": 7.567}, "sites": [["Sr", "2c", 0.25, 0.25, 0.3421], ["Pt", "2c", 0.25, 0.25, 0.8213], ["Al", "2a", 0.75, 0.25, 0]], "relaxed_in": "r²SCAN", "starting_structure": "a calculated one from the Alexandria database"}, "ground_state": {"method": "r²SCAN", "program": "dft", "energy_above_hull_meV_per_atom": 0, "magnetic_order": "none"}, "notes_on_the_results": {"notes": ["By Löwdin's projections in the DFT code, Pt's d orbitals hold 9.10 electrons, and dxy + dx²−y² − (dxz + dyz)/2 − dz² is −0.04, with z along the axis of Vzz. These counts move charge from anions to cations, so they compare only between sites with like neighbours, and to about 0.03 electron. A positive imbalance makes Vzz more positive, but uneven p orbitals, which aren't counted, often outweigh it.", "The gradient at Pt is what is left of large parts that cancel.", "At Sr and Al, a coarser mesh of k-points may change the gradient by up to a quarter, or by 0.04 × 10²¹ V/m² where it is small."]}, "run_times": {"this_property": ["r²SCAN single point with electric field gradients (6 atoms, 2,744 k-points): 72 s on 4 vCPUs (Intel Xeon).", "r²SCAN single point with electric field gradients on a coarser k-mesh as a check (6 atoms, 1,440 k-points): 29 s on 4 vCPUs (Intel Xeon).", "r²SCAN single point (6 atoms, 640 k-points): 16 s on 4 vCPUs (AMD EPYC).", "Together these used 7.8 vCPU-minutes."]}}